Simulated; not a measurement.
{"material": "Mg(0001) on Ta-ended TaB₂(0001) (aluminium diboride structure)", "family": "metal films on borides", "design": {"metal": "Mg(0001)", "substrate": "TaB2(0001):Ta"}, "interface": "Mg(0001) on Ta-ended TaB₂(0001) (aluminium diboride structure)", "metal_structure": "hcp", "model": "A clean film on a clean face, at 0 K. It is strained to a common cell with at least six of its atoms to a layer, and never to a smaller one or a multiple of that, even where the two lattices match, so it usually meets the face at many different sites. The work of adhesion is the work to part them, or twice the metal's surface energy if that is less. The contact angle follows from it by the Young–Dupré equation.", "method": "r²SCAN+rVV10 with PAW at 450 eV, in the DFT code. The learned potential PET-MAD searched for the face's reconstruction and the film's placing, and DFT relaxed the lowest that it found, with the ceramic's lower half held and the film's outer layers rigid. There is no dipole correction. Each material's crystal and surface energy, and an insulator's band edges, were calculated once beforehand, and aren't among this design's timed runs.", "check_against_measurements": {"summary": "The work of adhesion was compared with published wetting, mostly read at second hand (Samsonov 1973, Passerone 2006 and 2007, and others). Nearly all is of liquid drops, whose works were divided by 0.78, the median ratio of the liquids' measured tensions to the calculated surface energies. On 18 pairs, changes were 1.21 J/m² off, against 1.36 for predicting none. All 18 were calculated to wet fully, though 13 were measured at over 90°, perhaps on oxidised faces. Each value is then twice the metal's surface energy, whatever the substrate. With one disputed pair, Cu on TiB₂, the method is no better than predicting no change. The height is unchecked. Those pairs are all on TiB₂, ZrB₂ and HfB₂, so the other borides are unchecked, as are films of Sb, Bi and compounds.", "properties": {"work of adhesion": {"bar": "missed, with an error in a change of 1.21 J/m² where at most 0.45 was allowed, and 55% of signs right where 80% were needed", "least_change_taken_as_resolved": "1.3 J/m²"}}}, "known_limit": "The work to part is the strained film's, while the metal's surface energy is the unstrained one. The contact angle, the cap on the work of adhesion and any interface energy therefore mix the two, and may be biased where the strain changes the film's area by over 5%, as it does in this cell. The size of that bias wasn't calculated.", "caution": "Some of these results are doubtful; see the notes after them.", "work_of_adhesion_J_per_m2": 1.33, "work_to_part_J_per_m2": 3.08, "work_to_part_before_sides_relax_J_per_m2": 3.31, "work_to_part_by_PET_MAD_J_per_m2": 2.69, "given_back_as_sides_relax_J_per_m2": {"film": 0.22, "ceramic": 0.02}, "contact_angle_degrees": 0, "metal_surface_energy_J_per_m2": 0.66, "ceramic_surface_energy_mean_of_both_faces_J_per_m2": 2.98, "first_layer_above_highest_ceramic_atom_angstrom": 2.43, "first_layer_to_nearest_ceramic_atom": {"Mg–B": {"least_angstrom": 3.95, "mean_angstrom": 3.97, "film_atoms": 7, "film_atoms_near_the_least": 7, "near_means_within_angstrom": 0.35}, "Mg–Ta": {"least_angstrom": 2.96, "mean_angstrom": 2.99, "film_atoms": 7, "film_atoms_near_the_least": 7, "near_means_within_angstrom": 0.35}}, "in_the_top_angstrom_of_a_cell_of_the_bare_face": "1 Ta", "area_angstrom2": 57.7, "film_principal_strains": [-0.0307, -0.0307], "angle_as_laid_between_film_shortest_in_plane_bond_and_face_shortest_repeat_degrees": 21.8, "k_mesh": [4, 4, 1], "structure_relaxed_by_PET_MAD": {"cell_angstrom": [[-6.172, -5.346, 0.0], [1.543, -8.018, 0.0], [0.0, 0.0, 29.53]], "elements": ["B", "B", "B", "B", "B", "B", "B", "B", "B", "B", "B", "B", "B", "B", "Ta", "Ta", "Ta", "Ta", "Ta", "Ta", "Ta", "B", "B", "B", "B", "B", "B", "B", "B", "B", "B", "B", "B", "B", "B", "Ta", "Ta", "Ta", "Ta", "Ta", "Ta", "Ta", "B", "B", "B", "B", "B", "B", "B", "B", "B", "B", "B", "B", "B", "B", "Ta", "Ta", "Ta", "Ta", "Ta", "Ta", "Ta", "Mg", "Mg", "Mg", "Mg", "Mg", "Mg", "Mg", "Mg", "Mg", "Mg", "Mg", "Mg", "Mg", "Mg", "Mg", "Mg", "Mg", "Mg", "Mg", "Mg", "Mg", "Mg", "Mg", "Mg", "Mg", "Mg", "Mg", "Mg"], "positions_angstrom": [[-3.087, -8.909, 5.5], [-4.63, -6.236, 5.5], [-1.544, -6.236, 5.5], [-3.087, -3.564, 5.5], [-0.0, -3.564, 5.5], [-0.0, -8.909, 5.5], [-4.63, -11.582, 5.5], [-1.543, -9.8, 5.5], [-3.086, -7.128, 5.5], [0.0, -7.128, 5.5], [-1.543, -4.455, 5.5], [-4.629, -9.8, 5.5], [0.0, -1.782, 5.5], [-4.629, -4.455, 5.5], [-3.086, -10.691, 7.149], [-4.629, -8.018, 7.149], [-1.543, -8.018, 7.149], [-3.086, -5.346, 7.149], [0.0, -5.346, 7.149], [-1.543, -2.673, 7.149], [-0.0, -0.0, 7.149], [-3.086, -8.909, 8.772], [-4.629, -6.236, 8.772], [-1.543, -6.236, 8.772], [-3.086, -3.564, 8.772], [0.0, -3.564, 8.772], [0.0, -8.909, 8.772], [-4.629, -11.582, 8.772], [-1.543, -9.8, 8.772], [-3.086, -7.127, 8.772], [-0.0, -7.127, 8.772], [-1.543, -4.455, 8.772], [-4.629, -9.8, 8.772], [-0.0, -1.782, 8.772], [-4.629, -4.455, 8.772], [-3.086, -10.691, 10.418], [-4.629, -8.017, 10.416], [-1.543, -8.018, 10.417], [-3.086, -5.345, 10.417], [0.001, -5.346, 10.416], [-1.544, -2.672, 10.416], [0.0, 0.001, 10.417], [-3.088, -8.907, 12.072], [-4.63, -6.233, 12.071], [-1.542, -6.234, 12.072], [-3.088, -3.563, 12.072], [-0.0, -3.562, 12.065], [-0.001, -8.909, 12.072], [-4.628, -11.58, 12.072], [-1.544, -9.798, 12.086], [-3.087, -7.124, 12.086], [-0.0, -7.125, 12.086], [-1.544, -4.454, 12.083], [-4.628, -9.796, 12.083], [-0.002, -1.778, 12.083], [-4.63, -4.452, 12.09], [-3.086, -10.686, 13.633], [-4.636, -8.011, 13.626], [-1.543, -8.017, 13.628], [-3.083, -5.344, 13.632], [0.009, -5.34, 13.626], [-1.542, -2.679, 13.626], [1.541, -8.018, 13.632], [-3.076, -14.227, 16.076], [-0.047, -8.986, 16.046], [-4.612, -11.614, 16.077], [-7.637, -11.57, 16.042], [-3.144, -8.839, 16.047], [-4.628, -16.926, 16.079], [-1.566, -11.581, 16.078], [-3.036, -12.463, 18.778], [-5.869, -13.528, 18.863], [-2.525, -9.463, 18.861], [-5.502, -10.53, 18.787], [-2.231, -6.376, 18.877], [-3.468, -15.571, 18.785], [-0.135, -11.293, 18.783], [-4.139, -13.858, 21.467], [-0.832, -9.658, 21.467], [-3.698, -10.803, 21.467], [-6.564, -11.949, 21.467], [-3.257, -7.749, 21.467], [-4.58, -16.912, 21.467], [-1.273, -12.712, 21.467], [-3.037, -12.458, 24.03], [-5.902, -13.603, 24.03], [-2.596, -9.403, 24.03], [-5.462, -10.549, 24.03], [-2.155, -6.349, 24.03], [-3.478, -15.512, 24.03], [-0.171, -11.312, 24.03]]}, "structure_relaxed_by_DFT": {"cell_angstrom": [[-6.172, -5.346, 0.0], [1.543, -8.018, 0.0], [0.0, 0.0, 29.53]], "elements": ["B", "B", "B", "B", "B", "B", "B", "B", "B", "B", "B", "B", "B", "B", "Ta", "Ta", "Ta", "Ta", "Ta", "Ta", "Ta", "B", "B", "B", "B", "B", "B", "B", "B", "B", "B", "B", "B", "B", "B", "Ta", "Ta", "Ta", "Ta", "Ta", "Ta", "Ta", "B", "B", "B", "B", "B", "B", "B", "B", "B", "B", "B", "B", "B", "B", "Ta", "Ta", "Ta", "Ta", "Ta", "Ta", "Ta", "Mg", "Mg", "Mg", "Mg", "Mg", "Mg", "Mg", "Mg", "Mg", "Mg", "Mg", "Mg", "Mg", "Mg", "Mg", "Mg", "Mg", "Mg", "Mg", "Mg", "Mg", "Mg", "Mg", "Mg", "Mg", "Mg", "Mg", "Mg"], "positions_angstrom": [[-3.087, -8.909, 5.5], [-4.63, -6.236, 5.5], [-1.544, -6.236, 5.5], [-3.087, -3.564, 5.5], [-0.0, -3.564, 5.5], [-0.0, -8.909, 5.5], [-4.63, -11.582, 5.5], [-1.543, -9.8, 5.5], [-3.086, -7.128, 5.5], [0.0, -7.128, 5.5], [-1.543, -4.455, 5.5], [-4.629, -9.8, 5.5], [0.0, -1.782, 5.5], [-4.629, -4.455, 5.5], [-3.086, -10.691, 7.149], [-4.629, -8.018, 7.149], [-1.543, -8.018, 7.149], [-3.086, -5.346, 7.149], [0.0, -5.346, 7.149], [-1.543, -2.673, 7.149], [0.0, -0.0, 7.149], [-3.086, -8.909, 8.772], [-4.629, -6.236, 8.772], [-1.543, -6.236, 8.772], [-3.086, -3.564, 8.772], [0.0, -3.564, 8.772], [0.0, -8.909, 8.772], [-4.629, -11.582, 8.772], [-1.543, -9.8, 8.772], [-3.086, -7.127, 8.772], [0.0, -7.127, 8.772], [-1.543, -4.455, 8.772], [-4.629, -9.8, 8.772], [0.0, -1.782, 8.772], [-4.629, -4.455, 8.772], [-3.087, -10.692, 10.419], [-4.63, -8.019, 10.418], [-1.544, -8.019, 10.419], [-3.086, -5.346, 10.419], [-0.0, -5.346, 10.418], [-1.543, -2.674, 10.418], [-0.0, -0.001, 10.419], [-3.089, -8.909, 12.077], [-4.631, -6.237, 12.076], [-1.542, -6.238, 12.078], [-3.088, -3.566, 12.076], [-0.001, -3.565, 12.073], [-0.002, -8.913, 12.077], [-4.629, -11.584, 12.076], [-1.543, -9.802, 12.086], [-3.088, -7.127, 12.086], [0.0, -7.127, 12.087], [-1.542, -4.457, 12.085], [-4.628, -9.798, 12.085], [-0.002, -1.782, 12.084], [-4.63, -4.455, 12.09], [-3.086, -10.689, 13.621], [-4.638, -8.013, 13.618], [-1.545, -8.02, 13.614], [-3.085, -5.348, 13.62], [0.01, -5.342, 13.618], [-1.544, -2.684, 13.619], [1.538, -8.02, 13.62], [-3.078, -14.233, 16.058], [-0.037, -8.974, 16.026], [-4.617, -11.605, 16.058], [-7.644, -11.578, 16.022], [-3.133, -8.852, 16.027], [-4.628, -16.926, 16.073], [-1.56, -11.581, 16.06], [-3.038, -12.462, 18.792], [-5.872, -13.53, 18.871], [-2.535, -9.459, 18.876], [-5.518, -10.536, 18.796], [-2.231, -6.37, 18.884], [-3.46, -15.576, 18.793], [-0.137, -11.276, 18.794], [-4.138, -13.859, 21.449], [-0.831, -9.659, 21.449], [-3.697, -10.804, 21.449], [-6.562, -11.95, 21.449], [-3.256, -7.75, 21.449], [-4.578, -16.913, 21.449], [-1.272, -12.713, 21.449], [-3.035, -12.459, 24.012], [-5.901, -13.604, 24.012], [-2.594, -9.404, 24.012], [-5.46, -10.55, 24.012], [-2.154, -6.35, 24.012], [-3.476, -15.513, 24.012], [-0.17, -11.313, 24.012]]}, "work_of_adhesion_is_capped": "The calculated work to part is larger than the metal's own work of cohesion, so the work of adhesion is the latter. The work to part is the interface's, and a margin of under about 0.1 J/m² doesn't settle which would break first.", "notes_on_the_results": {"warnings": ["The first layer's atoms have moved sideways against one another by 1.1 Å in rms, so that layer has turned or rearranged under the rest of the film, and the results are for that structure. In PET-MAD this placing takes 2.69 J/m² to part, against a median of 2.69 for all 16.", "Relaxed from where they part, the two sides would give 3.28 J/m². The work to part is less, since a side lies lower when it's relaxed as it was first made."]}, "run_times": ["search of a film's placings with PET-MAD (91 atoms): 54 s on 16 vCPUs (Intel Xeon).", "r²SCAN+rVV10 relaxation of a slab, 5 runs (28 to 91 atoms): 21 to 202 s each on 16 vCPUs (AMD EPYC)."]}